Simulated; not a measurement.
{"material": "amorphous SiO₂/largely crystalline HfO₂ with an oxide layer of 50% Ca and 50% Sr", "family": "dipole layers between amorphous silica and largely crystalline hafnia", "design": {"dopant": "Sr", "codopant": "Ca", "share": 50}, "added_cations_1e14_per_cm2": {"Ca": 3.63, "Sr": 3.63}, "method": "Learned potentials made this structure. NEP89 quenched the two films, and PET-MAD relaxed them, and then, with every mass set to 25 u, melted the middle of the stack at 5000 K, held it at 3200 K for 4.5 ps, cooled it to 1400 K in 9 ps and then to 100 K, and relaxed it. r²SCAN at 500 eV (PAW, Γ point, dipole correction) then relaxed it for up to 12 steps, towards 0.12 eV/Å. Atoms tagged 0 stayed where the potentials put them, and those tagged 2 moved as one body. The undoped stacks' and crystalline oxides' values were calculated beforehand in the DFT code, with the same PAW files. A threshold shift is the vacuum step of a blank, which is the same stack with a layer of HfO₂, less this stack's.", "check_against_measurements": "This method missed its check: for six elements, differences between mean shifts were 0.32 V off, where 0.25 was allowed and predicting no change gives 0.44. That supports a large change's direction, and not its size. The other quantities are unchecked. No measured shift was compared for Ca. Measured with Sr alone, in other stacks: the most negative of five caps of unknown dose (Kirsch et al., Applied Physics Letters, 2008), whose shifts were 0.25 to 0.6 V in size (Sivasubramani et al., VLSI Symposium 2007).", "limits": "There is no silicon channel, gate metal or fixed charge, and the layer was put at the interface by hand. The potentials have no explicit long-range electrostatics. PET-MAD's energies favour large dipoles more than r²SCAN's do, so it probably exaggerates differences between layers. The slab's free faces can set its gap. The melt's height is fixed by an assumed volume for each oxide, which the added thickness mostly repeats.", "note": "This is one small glass. Its step scatters from glass to glass by 0.6 to 1.2 V, depending on the layer, so only the mean of many is a prediction. A state's shares are as the DFT code divides it among the atoms, and another division would give other shares.", "zero_of_the_shifts": "The blank only adds HfO₂ to HfO₂, which should shift nothing, yet its vacuum step lies 0.26 ± 0.05 V from that of the stack with no layer, for an unknown cause. So the zero of these shifts is unsure by about that much, and those from the blank were mostly more negative than the measured ones.", "threshold_shift_of_all_cells_V": {"mean": -1.178, "standard_error": 0.075, "cells": 127, "mean_from_the_stack_with_no_layer": -0.917}, "r2SCAN": {"vacuum_step_hafnia_less_silica_eV": 0.097, "slab_gap_eV": 3.917, "highest_filled_state_shares": {"O": 0.95, "Si": 0.0, "Hf": 0.04, "Sr": 0.0, "Ca": 0.0}, "lowest_empty_state_shares": {"O": 0.68, "Si": 0.26, "Hf": 0.01, "Sr": 0.04, "Ca": 0.01}, "threshold_shift_V": -1.741, "largest_force_left_eV_per_angstrom": 0.832, "dopants": {"Ca": {"effective_coordination_number": 4.75, "oxygen_bond_angstrom": 2.299, "share_of_its_oxygens_on_Si": 0.5, "share_of_its_oxygens_on_Hf": 0.67}, "Sr": {"effective_coordination_number": 5.82, "oxygen_bond_angstrom": 2.516, "share_of_its_oxygens_on_Si": 0.58, "share_of_its_oxygens_on_Hf": 0.58}}, "Si_O_Si_bridges": 41, "oxygens_on_one_Si": 14, "O_O_bonds": 0}, "structure_from_the_learned_potentials": {"cell_angstrom": [10.5, 10.5, 29.0], "elements": "O O O O O O Si Si Si O O O Si O Si Si Si Si O O O O O Si O O O Si O O Si O O O Si O O O Si O O Si O O O O O Si Si O Si O O O O O Si O O Si O Si O Si Si Si O O Si O O O O Hf Hf O Hf Hf O O Hf O O O Hf O O O O O O O Hf O Hf O O O O O Hf Hf O O O Hf Hf Hf O Hf O Hf O O O Hf O Hf O O O O O Hf O O O O O Hf O O Hf O Hf O O O Hf O O Hf Hf O Sr O Sr O O O O O Ca Ca Ca O O Sr Ca Sr", "tags": "1100110000001101000110000111010110110110110000010000101110000101010101111222211212222121212221212122212221121111211212122121111222121111111122121111111111111111", "positions_angstrom": [[9.685, 6.404, 12.801], [3.52, 5.631, 10.782], [2.245, 6.961, 6.042], [9.739, 0.756, 5.255], [1.52, 1.405, 11.493], [7.652, 10.268, 9.767], [4.377, 3.445, 6.823], [8.325, 4.834, 6.604], [2.793, 5.748, 6.97], [3.972, 4.904, 6.191], [1.731, 2.239, 8.894], [9.006, 8.667, 5.583], [4.468, 9.147, 11.541], [3.493, 9.906, 12.492], [6.05, 4.673, 8.832], [8.521, 0.833, 10.741], [5.438, 9.182, 6.66], [8.047, 7.608, 6.38], [8.058, 1.578, 7.026], [1.286, 10.208, 15.878], [4.028, 8.103, 10.382], [2.16, 9.079, 7.793], [0.265, 2.458, 6.832], [9.608, 6.411, 8.615], [4.755, 3.789, 8.384], [7.045, 4.004, 9.859], [2.735, 5.654, 13.32], [1.905, 2.51, 12.705], [3.973, 8.956, 5.984], [8.978, 4.139, 11.61], [6.451, 1.424, 6.904], [7.491, 1.987, 11.248], [6.729, 1.385, 14.015], [10.213, 9.863, 7.462], [9.948, 5.444, 11.555], [1.002, 5.211, 11.174], [1.187, 9.284, 5.385], [5.632, 6.143, 9.409], [10.413, 0.558, 15.909], [9.506, 5.06, 7.716], [9.339, 6.277, 10.202], [2.487, 5.031, 11.875], [5.422, 9.258, 8.303], [1.712, 4.614, 7.442], [3.032, 2.526, 6.71], [6.487, 8.022, 6.253], [5.645, 2.652, 6.192], [4.099, 6.636, 9.702], [9.346, 2.083, 6.166], [3.34, 6.514, 8.283], [2.411, 8.58, 6.257], [6.914, 4.845, 7.451], [5.632, 8.392, 12.466], [8.411, 7.38, 7.989], [0.867, 10.004, 9.703], [9.8, 1.495, 9.999], [0.923, 1.174, 9.991], [0.404, 7.352, 8.386], [8.251, 6.157, 5.667], [1.647, 2.975, 7.464], [6.047, 0.08, 6.1], [6.01, 8.516, 14.129], [5.942, 1.275, 8.437], [7.46, 3.643, 11.384], [10.173, 9.781, 5.842], [6.074, 10.394, 9.279], [8.738, 3.546, 5.682], [5.244, 10.371, 10.671], [0.667, 8.96, 8.406], [6.317, 4.06, 12.406], [2.993, 3.45, 11.854], [0.726, 3.412, 13.193], [1.987, 1.545, 19.255], [1.962, 4.362, 22.212], [8.959, 4.355, 22.218], [0.21, 0.22, 21.921], [0.215, 6.945, 23.314], [7.313, 7.929, 19.541], [5.315, 1.485, 19.577], [7.213, 5.471, 21.934], [8.874, 0.046, 18.281], [7.213, 0.222, 21.927], [5.464, 5.801, 23.745], [0.194, 2.942, 21.73], [3.711, 1.692, 23.313], [9.018, 10.147, 16.024], [1.96, 0.552, 23.731], [10.033, 1.379, 14.59], [5.459, 2.99, 23.698], [1.974, 9.451, 20.076], [1.97, 8.245, 23.677], [3.729, 8.194, 21.725], [0.206, 1.693, 23.313], [10.491, 1.244, 17.41], [3.72, 6.947, 23.313], [1.966, 4.068, 15.899], [8.966, 8.242, 23.691], [6.988, 6.378, 18.21], [1.966, 5.805, 23.737], [1.954, 2.992, 23.68], [5.466, 9.607, 22.209], [0.258, 8.096, 19.697], [8.962, 0.547, 23.738], [3.715, 0.222, 21.919], [5.47, 8.243, 23.688], [7.178, 2.517, 19.526], [8.862, 5.133, 18.235], [5.465, 4.356, 22.221], [7.301, 1.191, 17.965], [3.712, 2.643, 19.692], [3.41, 1.128, 16.787], [5.465, 4.938, 17.944], [5.457, 0.547, 23.736], [0.206, 9.271, 18.113], [1.82, 6.947, 19.562], [7.209, 1.693, 23.32], [7.259, 3.84, 17.979], [8.961, 9.606, 22.211], [7.6, 8.992, 13.972], [8.968, 5.8, 23.742], [3.719, 2.943, 21.732], [9.086, 1.497, 19.736], [3.717, 5.469, 21.928], [1.933, 10.488, 17.939], [8.88, 9.322, 20.074], [5.461, 4.091, 19.951], [4.244, 6.424, 18.489], [8.953, 2.99, 23.696], [7.207, 2.94, 21.735], [1.964, 9.611, 22.205], [9.217, 6.805, 19.398], [0.212, 5.468, 21.928], [3.592, 8.023, 19.542], [1.967, 3.957, 20.148], [0.24, 2.744, 19.625], [8.881, 4.044, 20.12], [3.464, 9.204, 17.935], [3.784, 3.61, 17.957], [3.482, 2.986, 15.939], [5.497, 8.823, 19.957], [0.209, 8.192, 21.728], [7.218, 6.947, 23.32], [8.309, 0.42, 14.037], [7.219, 8.191, 21.73], [5.058, 1.843, 12.362], [8.865, 10.459, 12.061], [1.967, 5.286, 17.954], [5.008, 4.356, 15.918], [6.16, 7.02, 14.675], [7.442, 9.051, 17.936], [5.172, 9.486, 15.068], [9.604, 5.857, 16.529], [5.445, 10.432, 17.606], [0.479, 5.064, 14.586], [3.139, 10.282, 14.664], [0.01, 3.963, 18.158], [2.96, 1.993, 13.935], [8.166, 8.074, 11.737], [5.035, 5.352, 13.855], [8.198, 7.674, 16.044]]}, "structure_after_r2SCAN": {"cell_angstrom": [10.5, 10.5, 29.0], "elements": "O O O O O O Si Si Si O O O Si O Si Si Si Si O O O O O Si O O O Si O O Si O O O Si O O O Si O O Si O O O O O Si Si O Si O O O O O Si O O Si O Si O Si Si Si O O Si O O O O Hf Hf O Hf Hf O O Hf O O O Hf O O O O O O O Hf O Hf O O O O O Hf Hf O O O Hf Hf Hf O Hf O Hf O O O Hf O Hf O O O O O Hf O O O O O Hf O O Hf O Hf O O O Hf O O Hf Hf O Sr O Sr O O O O O Ca Ca Ca O O Sr Ca Sr", "tags": "1100110000001101000110000111010110110110110000010000101110000101010101111222211212222121212221212122212221121111211212122121111222121111111122121111111111111111", "positions_angstrom": [[9.303, 6.65, 12.812], [3.267, 5.515, 10.688], [2.245, 6.961, 6.042], [9.739, 0.756, 5.255], [1.692, 1.25, 11.315], [7.687, 10.262, 9.701], [4.377, 3.445, 6.823], [8.325, 4.834, 6.604], [2.793, 5.748, 6.97], [3.972, 4.904, 6.191], [1.731, 2.239, 8.894], [9.006, 8.667, 5.583], [4.371, 8.991, 11.452], [3.353, 9.799, 12.3], [6.05, 4.673, 8.832], [8.522, 0.804, 10.744], [5.438, 9.182, 6.66], [8.047, 7.608, 6.38], [8.058, 1.578, 7.026], [0.748, 9.943, 15.533], [3.869, 8.048, 10.25], [2.16, 9.079, 7.793], [0.265, 2.458, 6.832], [9.608, 6.411, 8.615], [4.755, 3.789, 8.384], [7.079, 4.02, 9.845], [2.904, 5.782, 13.342], [1.743, 2.256, 12.622], [3.973, 8.956, 5.984], [8.769, 4.271, 11.831], [6.451, 1.424, 6.904], [7.489, 1.963, 11.212], [6.209, 1.075, 13.872], [10.213, 9.863, 7.462], [9.744, 5.588, 11.703], [0.812, 5.254, 11.541], [1.187, 9.284, 5.385], [5.566, 6.081, 9.499], [9.893, 0.233, 15.856], [9.506, 5.06, 7.716], [9.305, 6.267, 10.192], [2.392, 5.071, 12.015], [5.422, 9.258, 8.303], [1.712, 4.614, 7.442], [3.032, 2.526, 6.71], [6.487, 8.022, 6.253], [5.645, 2.652, 6.192], [4.002, 6.532, 9.733], [9.346, 2.083, 6.166], [3.34, 6.514, 8.283], [2.411, 8.58, 6.257], [6.914, 4.845, 7.451], [5.374, 8.04, 12.337], [8.411, 7.38, 7.989], [0.822, 9.96, 9.691], [9.815, 1.477, 10.029], [0.922, 1.122, 9.918], [0.404, 7.352, 8.386], [8.251, 6.157, 5.667], [1.647, 2.975, 7.464], [6.047, 0.08, 6.1], [5.776, 8.082, 13.999], [5.942, 1.275, 8.437], [7.343, 3.602, 11.397], [10.173, 9.781, 5.842], [6.092, 10.378, 9.272], [8.738, 3.546, 5.682], [5.325, 10.195, 10.69], [0.667, 8.96, 8.406], [6.091, 3.848, 12.332], [2.757, 3.461, 12.057], [0.326, 2.766, 12.982], [1.468, 0.591, 19.003], [1.383, 3.392, 21.865], [8.38, 3.386, 21.871], [-0.369, -0.75, 21.574], [-0.364, 5.975, 22.966], [6.797, 7.057, 19.184], [4.754, 0.522, 19.274], [6.634, 4.501, 21.586], [8.317, -0.843, 18.017], [6.634, -0.748, 21.58], [4.885, 4.831, 23.398], [-0.385, 1.972, 21.382], [3.132, 0.722, 22.966], [8.605, 9.713, 15.762], [1.381, -0.418, 23.383], [9.305, 1.386, 14.898], [4.88, 2.02, 23.351], [1.397, 8.557, 19.699], [1.391, 7.275, 23.33], [3.15, 7.224, 21.378], [-0.373, 0.723, 22.965], [9.983, 0.513, 17.462], [3.141, 5.977, 22.966], [1.459, 3.145, 15.693], [8.387, 7.272, 23.343], [6.348, 5.371, 18.259], [1.387, 4.835, 23.389], [1.375, 2.022, 23.332], [4.886, 8.637, 21.862], [-0.276, 7.235, 19.331], [8.383, -0.423, 23.391], [3.136, -0.748, 21.572], [4.891, 7.273, 23.341], [6.593, 1.559, 19.223], [8.199, 4.252, 17.939], [4.886, 3.386, 21.874], [6.733, 0.232, 17.666], [3.152, 1.656, 19.397], [2.99, 0.3, 16.541], [4.891, 4.039, 17.787], [4.878, -0.423, 23.389], [-0.318, 8.376, 17.634], [1.262, 6.058, 19.285], [6.63, 0.723, 22.973], [6.661, 2.888, 17.678], [8.382, 8.636, 21.864], [7.243, 8.832, 13.762], [8.389, 4.83, 23.395], [3.14, 1.973, 21.385], [8.449, 0.573, 19.502], [3.138, 4.499, 21.581], [1.432, 9.633, 17.636], [8.373, 8.42, 19.736], [4.882, 3.12, 19.694], [3.636, 5.55, 18.17], [8.374, 2.02, 23.349], [6.628, 1.97, 21.388], [1.384, 8.641, 21.858], [8.725, 5.943, 18.972], [-0.368, 4.498, 21.58], [3.033, 7.135, 19.194], [1.346, 3.006, 19.786], [-0.385, 1.858, 19.241], [8.34, 3.116, 19.766], [2.868, 8.283, 17.548], [3.236, 2.738, 17.735], [3.072, 2.209, 15.736], [4.955, 7.934, 19.538], [-0.37, 7.223, 21.38], [6.638, 5.977, 22.973], [7.829, 0.223, 13.977], [6.64, 7.221, 21.383], [4.748, 1.692, 12.174], [8.732, 10.416, 12.078], [1.435, 4.371, 17.745], [4.526, 3.633, 15.76], [6.218, 6.606, 14.442], [7.067, 8.06, 17.489], [4.749, 8.838, 14.946], [8.723, 4.908, 16.128], [4.935, 9.434, 17.284], [-0.585, 3.516, 14.873], [2.749, 9.686, 14.413], [-0.613, 3.117, 17.756], [2.725, 1.544, 13.76], [7.865, 8.092, 11.513], [4.904, 4.938, 13.971], [8.45, 7.176, 15.412]]}, "run_times": ["melt and quench of 2 cells with the learned potential PET-MAD, 64 runs (160 atoms): 1,929 to 5,325 s each on 4 vCPUs (AMD EPYC, Intel Xeon).", "r²SCAN relaxation, 127 runs (160 atoms): 106 to 887 s each on 16 vCPUs (AMD EPYC, Intel Xeon).", "HSE06 single point, 4 runs (160 atoms): 398 to 723 s each on 16 vCPUs (AMD EPYC, Intel Xeon)."]}